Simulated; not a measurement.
{"formula": "AgZn2Cl5", "space_group": "Cmcm", "property": "Bader charges", "method": {"name": "r²SCAN+rVV10, with Bader's analysis of the density", "program": "our DFT code", "known_error": "In our tests on over 100 crystals, our DFT code's and VASP's mean charges of an element differed by 0.01 e in the median, and by about 0.3 e at most, in perchlorates, where our DFT code's match a calculation with all the electrons."}, "notes": ["Sites are numbered by element in the order of the structure's list, and are given only where an element's atoms differ by 0.05 e or more.", "A Bader charge is not an oxidation state: in a salt it's usually smaller, and in an alloy it also counts how the atoms share the space.", "Our own script averages the atoms' charges, and gives any maximum of the density on a bond between two like atoms of a non-metal or metalloid to those atoms.", "The remaining notes are on the crystal's structure and ground state.", "r²SCAN+rVV10 puts Cu's and Ag's filled d levels too high, so such a compound's gap is typically 1 to 2 eV too narrow, and can close."], "values": {"mean_charges_e": {"Ag": 0.59, "Zn": 1.17, "Cl": -0.59}, "charges_of_unlike_sites_e": {"Cl1": -0.63, "Cl2": -0.57, "Cl3": -0.58}, "mean_basin_volumes_Å3": {"Ag": 23.1, "Zn": 12.4, "Cl": 29.8}}, "structure": {"cell": {"a": 3.645, "b": 12.91, "c": 17.449}, "sites": [["Ag", "4c", 0, -0.0066, 0.25], ["Zn", "8f", 0, 0.2511, 0.1258], ["Cl", "4c", 0, 0.3291, 0.25], ["Cl", "8f", 0, 0.0815, 0.1242], ["Cl", "8f", 0, 0.1726, 0.5724]], "relaxed_in": "r²SCAN+rVV10", "starting_structure": "a calculated one from the Alexandria database"}, "ground_state": {"method": "r²SCAN+rVV10", "program": "our DFT code", "energy_above_hull_meV_per_atom": 70, "magnetic_order": "none"}, "notes_on_the_results": {"notes": ["The basins leave out 4% of the cell, where the density is under 0.001 electrons per bohr³."]}, "run_times": {"this_property": ["Our DFT code, r²SCAN+rVV10 single point with Bader charges (16 atoms, 120 k-points): 20 s on 16 vCPUs (Intel Xeon)."]}}